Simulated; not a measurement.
{"material": "Fd-3m PrMg₂(110) on C2/m CuAl(11-2)", "family": "joints between two conductors", "design": {"substrate": "CuAl", "film": "PrMg2", "fit": 1}, "method": "One abrupt interface between two stoichiometric slabs in vacuum, at 0 K, with the film strained to the substrate. Indices are on the axes of each space group's standard setting. Each crystal was relaxed beforehand in r²SCAN+rVV10 in VASP. The learned potential PET-MAD ranked its faces and endings, and with D3 chose the arrangement, and but for magnetic metals and some other magnets set the film's thinning and inner displacements and each slab's far face, which DFT holds as they are. r²SCAN+rVV10 in our DFT code (PAW, 480 eV, dipole correction) relaxed up to 6 Å on each side of the interface, and the same atoms of each slab alone, for up to three pairs of endings. The values are those of the pair with the highest work of separation less the cost of its two cuts, which is the potential's less what the bare slabs gain in DFT.", "check_against_measurements": {"summary": "The works were compared with published values for 30 pairs. The 6 pairs of solid elements, whose values rest on estimated surface energies, were 0.27 J/m² off (root mean square), but the 24 of a metal on a carbide, nitride or boride, mostly measured as liquid drops and then raised by 28% (the median by which the solid metals' calculated surface energies exceed their liquids' measured surface tensions), were 1.3 J/m² too high on average, and their differences hardly beat predicting none (1.15 against 1.26 J/m²). The work functions of 41 faces, nearly all of elements, were 0.31 eV off, and 0.11 eV too low on average. Works between other compounds, and the distance, are unchecked. About a fifth of the library was added after this comparison: most of its magnets, ordered alloys and semimetals, every crystal of over 24 atoms, and those with Pr, Nd or a noble gas.", "properties": {"work of separation": {"bar": "missed, with an error in a change of 1.18 J/m², against a bar of 0.45 and 1.44 for predicting no change", "least_change_taken_as_resolved": "1.45 J/m²"}, "contact potential": {"bar": "missed, with an error in a change of 0.41 eV, against a bar of 0.30 and 0.82 for predicting no change", "least_change_taken_as_resolved": "0.45 eV"}}}, "warnings": ["The 4f electrons of Pr are held in the core, as for a trivalent atom, by pslibrary's PAW files with an added f projector that was set by agreement with VASP.", "Nothing tests how far the two crystals would react in time, or whether this interface could be grown. Other faces, endings or oxygen contents can give very different values."], "substrate": {"formula": "CuAl", "space_group": "C2/m", "lattice_lengths_A": [11.932, 4.062, 6.834], "face": "(11-2)", "cells_in_the_ending": 1, "outer_planes_before_relaxing": "Cu, Cu at 0.6 Å, CuAl at 1.1 Å, CuAl₂ at 1.7 Å", "on_the_relaxed_bare_face": "each element's outermost atom lies at a depth of 0.0 Å for Cu and 1.1 Å for Al", "bare_work_function_eV": 4.25}, "film": {"formula": "PrMg2", "space_group": "Fd-3m", "lattice_lengths_A": [8.689, 8.689, 8.689], "face": "(110)", "cells_in_the_ending": 1, "outer_planes_before_relaxing": "Mg, Pr₂Mg₂ at 1.5 Å (the cut goes through a plane of Mg₂, and leaves it partly filled, with Mg)", "on_the_relaxed_bare_face": "each element's outermost atom lies at a depth of 0.0 Å for Mg and 1.4 Å for Pr", "note": "The lattice lengths are the unstrained crystal's, and the bare levels the strained film's.", "bare_work_function_eV": 3.56}, "fit": "1 cell of PrMg₂(110) on 1 of CuAl(11-2), with [1-10] along [1-10], in 53.8 Å² and 74 atoms; the film is strained by +2.6% and −1.8% in the plane and −0.4% along its normal", "values": {"work_of_separation_J_per_m2": 2.66, "shortest_distance_across_A": 2.58, "contact_potential_eV": -0.69}, "standard_errors": {"work_of_separation_J_per_m2": 0.07, "contact_potential_eV": 0.24, "shortest_distance_across_A": 0.05}, "definitions": {"work_of_separation_J_per_m2": "The energy to part the interface into two relaxed slabs, with the film still strained.", "shortest_distance_across_A": "The shortest distance between an atom of the substrate and one of the film.", "contact_potential_eV": "The film's work function less the substrate's, on the bare faces that join.", "standard_errors": "Rough allowances for tied endings, a field in a slab, charge in r²SCAN's bands or a semimetal's gap on the k-mesh. They aren't statistical, and leave out the method's own error."}, "search": ["the learned potential PET-MAD, with D3's dispersion, relaxed 96 placings of 9 pairs of endings, and has a work of separation of 2.87 J/m² for this one", "CuAl ends, before relaxing and in one cell of its face, in Cu, Cu at 0.6 Å, CuAl at 1.1 Å, CuAl₂ at 1.7 Å", "PrMg₂ ends, before relaxing and in one cell of its face, in Mg, Pr₂Mg₂ at 1.5 Å (the cut goes through a plane of Mg₂, and leaves it partly filled, with Mg)", "the potential has no spin, and was given La in place of Pr"], "other_endings": ["in the same DFT with CuAl ending in Cu, CuAl at 0.6 Å, CuAl₂ at 1.1 Å, CuAl at 1.5 Å and PrMg₂ ending in Pr₂Mg₂, Mg₂ at 1.5 Å, which ranks 0.00 J/m² behind: contact potential −1.17 eV and work of separation 2.52 J/m², with a bare work function of 4.40 eV for CuAl, a bare work function of 3.23 eV for PrMg₂ and Mg–Cu nearest across (its joined cell's furthest atom, of Al, moved 0.92 Å)", "in the same DFT with PrMg₂ ending in Mg₂, Pr₂Mg₂ at 1.5 Å, which ranks 0.08 J/m² behind: contact potential −0.60 eV and work of separation 2.60 J/m², with a bare work function of 3.65 eV for PrMg₂ and Mg–Cu nearest across (its joined cell's furthest atom, of Mg, moved 0.52 Å)", "another pair of endings ties with the first, in this ranking or in the potential's alone, so its values could have come first"], "bonding": "shortest distance across 2.58 Å (Mg–Cu, the film's atom first); contacts within 1.17 times their covalent radii and 0.7 Å of both atoms' shortest: Mg–Cu 16.7 per nm² at 2.58–3.19 Å, Mg–Al 5.6 per nm² at 2.62–2.84 Å, Pr–Cu 5.6 per nm² at 2.94–3.17 Å, Pr–Al 7.4 per nm² at 3.19–3.27 Å", "structure": {"cell_A": [[6.302, 0.0, 0.0], [0.01, 8.536, 0.0], [0.0, 0.0, 38.4]], "symbols": "Al Al Cu Al Cu Al Al Cu Cu Cu Al Al Cu Al Cu Al Al Cu Cu Cu Al Al Cu Al Cu Al Al Cu Cu Cu Al Al Cu Al Cu Al Al Cu Cu Cu Al Al Cu Al Cu Al Al Cu Cu Cu Mg Pr Pr Mg Mg Mg Mg Pr Pr Mg Mg Mg Mg Pr Pr Mg Mg Mg Mg Pr Pr Mg Mg Mg", "substrate_atoms": 50, "positions_from_the_learned_potential_A": [[1.28, 7.46, 7.5], [1.53, 3.22, 7.7], [3.2, 5.82, 7.41], [3.73, 8.33, 7.3], [3.86, 2.22, 7.8], [5.27, 4.3, 7.79], [6.04, 1.06, 8.1], [5.32, 6.8, 8.27], [1.03, 5.37, 8.76], [3.15, 4.15, 9.34], [2.22, 1.1, 9.24], [3.09, 6.62, 9.74], [4.48, 0.14, 9.88], [4.82, 2.64, 10.08], [5.31, 5.14, 10.27], [0.37, 7.29, 10.3], [1.15, 3.7, 10.69], [0.32, 1.23, 10.79], [2.39, 8.35, 11.37], [4.43, 6.98, 11.86], [3.63, 4.46, 11.9], [4.41, 0.92, 12.27], [5.76, 3.05, 12.4], [6.2, 5.56, 12.56], [0.32, 8.07, 12.72], [1.67, 1.66, 12.85], [2.45, 6.66, 13.24], [1.67, 4.14, 13.26], [3.69, 2.76, 13.81], [5.73, 1.34, 14.34], [4.95, 7.37, 14.4], [5.71, 3.83, 14.83], [0.79, 5.96, 14.88], [1.22, 8.46, 15.06], [1.6, 2.45, 15.23], [2.98, 4.55, 15.42], [3.71, 1.05, 15.72], [2.98, 7.03, 15.77], [5.05, 5.76, 16.33], [0.71, 4.28, 16.95], [6.22, 1.61, 16.79], [0.84, 6.76, 17.26], [2.11, 0.32, 17.47], [2.35, 2.75, 17.67], [2.88, 5.33, 17.82], [4.25, 7.52, 17.92], [4.73, 3.82, 17.72], [4.26, 1.44, 18.24], [0.03, 8.53, 18.73], [2.29, 7.0, 19.43], [3.13, 7.32, 31.1], [3.12, 1.84, 29.5], [6.28, 8.16, 29.68], [4.71, 5.03, 29.69], [1.55, 5.02, 29.68], [6.27, 2.81, 28.24], [3.13, 7.13, 28.14], [6.28, 6.01, 26.64], [3.13, 3.76, 26.79], [1.53, 0.65, 26.63], [4.71, 0.65, 26.63], [3.13, 7.03, 25.11], [6.27, 2.77, 25.11], [3.15, 1.71, 23.61], [6.28, 8.04, 23.61], [4.7, 4.91, 23.57], [1.55, 4.89, 23.62], [6.3, 2.73, 22.17], [3.06, 6.98, 22.02], [5.94, 5.82, 20.07], [3.16, 3.84, 20.55], [1.72, 0.68, 20.6], [4.68, 0.51, 20.7], [0.08, 2.64, 19.38]], "relaxed_positions_A": [[1.28, 7.46, 7.5], [1.53, 3.22, 7.7], [3.2, 5.82, 7.41], [3.73, 8.33, 7.3], [3.86, 2.22, 7.8], [5.27, 4.3, 7.79], [6.04, 1.06, 8.1], [5.32, 6.8, 8.27], [1.03, 5.37, 8.76], [3.15, 4.15, 9.34], [2.22, 1.1, 9.24], [3.09, 6.62, 9.74], [4.48, 0.14, 9.88], [4.82, 2.64, 10.08], [5.31, 5.14, 10.27], [0.37, 7.29, 10.3], [1.15, 3.7, 10.69], [0.32, 1.23, 10.79], [2.39, 8.35, 11.37], [4.43, 6.98, 11.86], [3.63, 4.46, 11.9], [4.41, 0.92, 12.27], [5.76, 3.05, 12.4], [6.2, 5.56, 12.56], [0.32, 8.07, 12.72], [1.67, 1.66, 12.85], [2.45, 6.66, 13.24], [1.67, 4.14, 13.26], [3.69, 2.75, 13.83], [5.72, 1.34, 14.37], [4.94, 7.39, 14.41], [5.71, 3.82, 14.83], [0.77, 5.95, 14.91], [1.22, 8.46, 15.1], [1.6, 2.45, 15.23], [2.96, 4.54, 15.44], [3.7, 1.05, 15.78], [2.98, 7.03, 15.8], [5.02, 5.73, 16.3], [0.67, 4.26, 16.97], [6.22, 1.63, 16.84], [0.82, 6.74, 17.32], [2.12, 0.29, 17.56], [2.33, 2.74, 17.75], [2.83, 5.31, 17.83], [4.25, 7.46, 17.97], [4.73, 3.85, 17.83], [4.26, 1.41, 18.27], [0.01, 8.52, 18.77], [2.33, 6.98, 19.49], [3.15, 7.32, 31.25], [3.14, 1.84, 29.65], [6.29, 8.16, 29.83], [4.72, 5.03, 29.84], [1.56, 5.02, 29.83], [6.28, 2.8, 28.39], [3.14, 7.13, 28.29], [6.29, 6.01, 26.79], [3.14, 3.76, 26.94], [1.54, 0.65, 26.78], [4.72, 0.65, 26.78], [3.14, 7.03, 25.26], [6.28, 2.76, 25.26], [3.15, 1.69, 23.74], [6.28, 8.05, 23.74], [4.69, 4.91, 23.69], [1.55, 4.9, 23.75], [6.3, 2.73, 22.29], [3.06, 6.96, 22.14], [6.02, 5.84, 20.2], [3.12, 3.86, 20.63], [1.67, 0.64, 20.7], [4.67, 0.5, 20.75], [0.07, 2.63, 19.47]], "largest_force_eV_per_A": 0.022}, "run_times": ["structure search with the learned potential PET-MAD and D3 (74 atoms): 326 s on 16 vCPUs (AMD EPYC).", "r²SCAN+rVV10 relaxation of a slab in our DFT code, 8 runs (24 to 74 atoms): 51 to 413 s each on 16 vCPUs (Intel Xeon).", "r²SCAN+rVV10 single point of a slab in our DFT code, 8 runs (24 to 74 atoms): 35 to 239 s each on 16 vCPUs (Intel Xeon)."]}